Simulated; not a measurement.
{"formula": "Hf5Sn3Se", "space_group": "P6_3/mcm", "property": "relaxed structure and formation energy", "method": {"name": "r²SCAN", "program": "dft", "known_error": "On alloys and other crystals with few anions or none in our tests, it missed measured formation enthalpies by 0.05 eV per atom and volumes by 1.5% on average. Its competing phases and elements may have used any of our builds. Put on one zero, their energies agreed within 0.13 meV per atom in nine of ten, but about one magnetic run in fifty ended in another state."}, "notes": ["A learned potential took the relaxation's first steps, and DFT finished it. No distortion of lower symmetry was looked for, except any that an order of spins or orbitals brings, so the crystal may be unstable against one.", "The values with spin–orbit coupling rest on a further run, with no atom moved. All the others leave it out.", "The hull is built from a list of measured and predicted phases of these elements, in the same method. Most of those were relaxed by a learned potential and then loosely by DFT, which in a few left the potential's cell as it was.", "In our tests the cohesive energies of 22 transition metals missed by 0.4 eV per atom on average, and a compound carries its elements' errors in proportion.", "The states at the Fermi level are averaged over about 0.1 eV.", "A label such as Hf1 counts that element's sites, in the structure's order.", "The formation energy is relative to hcp Hf, grey Sn and trigonal Se.", "Our list of phases has no other structure of this formula, so none was compared."], "structure": {"cell": {"a": 8.517, "c": 5.98}, "sites": [["Hf", "4d", "1/3", "2/3", 0], ["Hf", "6g", 0.2655, 0, 0.25], ["Sn", "6g", 0.6052, 0, 0.25], ["Se", "2b", 0, 0, 0]], "relaxed_in": "r²SCAN", "before_relaxation": {"source": "a guess, made by putting other elements into another crystal's structure, and relaxing or resizing it with learned potentials", "space_group": "P6_3/mcm", "cell": {"a": 8.502, "c": 5.961}, "sites": [["Hf", "4d", "1/3", "2/3", 0], ["Hf", "6g", 0.2659, 0, 0.25], ["Sn", "6g", 0.6072, 0, 0.25], ["Se", "2b", 0, 0, 0]]}}, "values": {"formation_energy_eV_per_atom": -0.658, "energy_above_hull_meV_per_atom": 0, "cohesive_energy_eV_per_atom": 5.56, "band_gap_eV": 0.0, "states_at_fermi_level_per_eV_per_atom": 0.32, "unenhanced_sommerfeld_coefficient_mJ_per_K2_per_mol_of_atoms": 0.76, "density_g_per_cm3": 11.74, "volume_Å3_per_atom": 20.87, "magnetic_order": "none", "formation_energy_with_spin_orbit_eV_per_atom": -0.66, "band_gap_with_spin_orbit_eV": 0.0, "states_at_fermi_level_with_spin_orbit_per_eV_per_atom": 0.33, "dimensions_of_bonding": 3, "is_polar": false, "nearest_neighbours_Å": {"Hf–Se": 2.71, "Hf–Sn": 2.89, "Hf–Hf": 2.99}, "neighbours": {"Hf1": "8 Hf (2 at 2.99 and 6 at 3.50 Å) and 6 Sn at 3.01 Å", "Hf2": "2 Se at 2.71 Å, 5 Sn (1 at 2.89, 2 at 2.97 and 2 at 3.19 Å) and 8 Hf (4 at 3.50 and 4 at 3.75 Å)", "Sn": "9 Hf at 2.89 to 3.19 Å and 2 Sn at 3.49 Å", "Se": "6 Hf at 2.71 Å and 2 Se at 2.99 Å"}, "lowest_mixture_of_other_formulas": [{"formula": "Hf5Sn4", "space_group": "P6_3/mcm", "share_of_atoms": 0.6, "formation_energy_eV_per_atom": -0.436, "structure_is_from": "the Materials Project"}, {"formula": "HfSe", "space_group": "P-6m2", "share_of_atoms": 0.222, "formation_energy_eV_per_atom": -1.331, "structure_is_by_analogy": true}, {"formula": "Hf5Sn3", "space_group": "P6_3/mcm", "share_of_atoms": 0.178, "formation_energy_eV_per_atom": -0.433, "structure_is_from": "the Materials Project"}], "energy_above_that_mixture_meV_per_atom": -23}, "notes_on_the_results": {"notes": ["The relaxed crystal is itself among the listed phases, one built by analogy with a form of Zr₅Sn₃Se.", "No lower state came from starting with parallel spins."]}, "run_times": {"relaxation_and_ground_state": ["The learned potential PET-MAD, first guess at the structure, which DFT may not use (18 atoms): 16 s on 4 vCPUs (AMD EPYC).", "r²SCAN single point, 4 runs (18 atoms): from 23 s (96 k-points, light settings) to 62 s (96 k-points, spin-polarised, light settings) on 4 vCPUs (Intel Xeon), summing to 2.4 min.", "r²SCAN single point (18 atoms, 324 k-points): 16 s on 16 vCPUs (Intel Xeon).", "r²SCAN relaxation (18 atoms, 175 k-points, 5 steps): 24 s on 16 vCPUs (Intel Xeon).", "r²SCAN single point with band energies (18 atoms, 175 k-points, bands at 78 k-points): 32 s on 16 vCPUs (Intel Xeon).", "r²SCAN single point with density of states (18 atoms, 80 k-points, 640-point k-mesh for the density of states): 23 s on 16 vCPUs (Intel Xeon).", "r²SCAN+SOC single point with density of states (18 atoms, 80 k-points, 640-point k-mesh for the density of states): 43 s on 16 vCPUs (AMD EPYC).", "Together these used 48 vCPU-minutes."]}}